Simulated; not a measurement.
{"formula": "Ag2BO2F", "space_group": "Cmcm", "property": "Seebeck coefficient against doping and temperature", "of": {"carriers": "holes"}, "method": {"name": "Boltzmann equation at a constant relaxation time, on r²SCAN's bands with spin–orbit coupling", "program": "The DFT code and BoltzTraP2 26.3.1", "known_error": "In our only tests with gaps over 1 eV in r²SCAN, on three oxides and TiCoSb, whose gaps reach 2.2 eV, it fell short of all 14 measured coefficients, typically by a third."}, "notes": ["BoltzTraP2 interpolated the bands from 106 k-points that symmetry leaves distinct, and misses further points near the edges by about 1 meV.", "Each mass is that of one parabolic band with as many holes and the same conductivity or Seebeck coefficient.", "The values without an axis are for grains of all orientations side by side.", "While one sign of carrier conducts, the coefficient depends on how the relaxation time changes with energy, and not on its length. The second set of values has scattering in proportion to the density of states, which in doped crystals missed measurements by more, nearly always falling short, and sometimes had the wrong sign.", "Doping only moves the Fermi level in the static crystal's bands, which is crude at 10²¹ per cm³. Phonon drag and polarons are left out, and whether the crystal can be so doped or so heated isn't calculated.", "The remaining notes are on the crystal's structure and ground state.", "r²SCAN puts Cu's and Ag's filled d levels too high, so such a compound's gap is typically 0.8 to 1.5 eV too narrow, and can close."], "caution": "Some of these results are doubtful; see the notes after them.", "values": {"net_doping_per_cm3": [1e+18, 1e+19, 1e+20, 1e+21], "seebeck_coefficient_microvolt_per_K": {"300 K": [682, 483, 285, 95], "600 K": [743, 545, 346, 148], "900 K": [773, 577, 378, 179]}, "seebeck_coefficient_with_scattering_by_density_of_states_microvolt_per_K": {"300 K": [669, 470, 273, 84], "600 K": [726, 527, 329, 130], "900 K": [740, 556, 358, 158]}, "seebeck_coefficient_by_axis_microvolt_per_K": {"a": {"300 K": [680, 482, 283, 95], "600 K": [740, 542, 343, 144], "900 K": [766, 570, 371, 170]}, "b": {"300 K": [676, 477, 278, 89], "600 K": [735, 537, 338, 141], "900 K": [764, 568, 369, 170]}, "c": {"300 K": [693, 495, 295, 102], "600 K": [757, 558, 360, 162], "900 K": [792, 595, 396, 198]}}, "conductivity_over_relaxation_time_1e18_per_ohm_m_s": {"300 K": [0.0083, 0.083, 0.85, 10], "600 K": [0.0095, 0.095, 0.96, 10], "900 K": [0.0099, 0.099, 0.99, 10]}, "conductivity_over_relaxation_time_by_axis_1e18_per_ohm_m_s": {"a": {"300 K": [0.0076, 0.076, 0.78, 9.2], "600 K": [0.0086, 0.086, 0.87, 9.3], "900 K": [0.0087, 0.087, 0.87, 8.8]}, "b": {"300 K": [0.011, 0.11, 1.1, 12], "600 K": [0.012, 0.12, 1.2, 12], "900 K": [0.011, 0.11, 1.1, 11]}, "c": {"300 K": [0.0066, 0.067, 0.69, 9.0], "600 K": [0.0084, 0.084, 0.86, 9.7], "900 K": [0.0094, 0.094, 0.95, 10]}}, "undoped_seebeck_coefficient_microvolt_per_K": {"900 K": -498}, "undoped_seebeck_coefficient_with_scattering_by_density_of_states_microvolt_per_K": {"900 K": -832}, "undoped_seebeck_coefficient_by_axis_microvolt_per_K": {"a": {"900 K": -599}, "b": {"900 K": -521}, "c": {"900 K": -278}}, "undoped_conductivity_over_relaxation_time_1e18_per_ohm_m_s": {"900 K": 0.00078}, "undoped_conductivity_over_relaxation_time_by_axis_1e18_per_ohm_m_s": {"a": {"900 K": 0.00088}, "b": {"900 K": 0.00095}, "c": {"900 K": 0.0005}}, "undoped_carriers_of_each_sign_per_cm3": {"900 K": 1.7e+16}, "fermi_level_below_the_valence_band_top_eV": {"300 K": [-0.14, -0.08, -0.02, 0.09], "600 K": [-0.33, -0.21, -0.09, 0.07], "900 K": [-0.53, -0.35, -0.17, 0.05]}, "conductivity_mass_in_electron_masses": {"300 K": [3.4, 3.4, 3.3, 2.8], "600 K": [3.0, 3.0, 2.9, 2.7], "900 K": [2.9, 2.9, 2.8, 2.8]}, "seebeck_mass_in_electron_masses": {"300 K": [4.3, 4.3, 4.2, 3.4], "600 K": [3.5, 3.5, 3.4, 3.0], "900 K": [3.0, 3.0, 2.9, 2.7]}, "highest_power_factor_over_relaxation_time_1e10_W_per_m_K2_s": {"300 K": 10, "600 K": 23, "900 K": 32}, "doping_at_that_power_factor_per_cm3": {"300 K": 5e+20, "600 K": 9e+20, "900 K": 1e+21}, "seebeck_coefficient_at_that_power_factor_microvolt_per_K": {"300 K": 147, "600 K": 158, "900 K": 179}, "gap_of_these_bands_eV": 1.51}, "structure": {"cell": {"a": 10.255, "b": 6.359, "c": 5.528}, "sites": [["Ag", "8g", 0.2227, 0.0675, 0.25], ["B", "4c", 0, 0.6891, 0.25], ["O", "8g", 0.1177, 0.7819, 0.25], ["F", "4c", 0, 0.4713, 0.25]], "relaxed_in": "r²SCAN", "starting_structure": "a calculated one from the Alexandria database"}, "ground_state": {"method": "r²SCAN", "program": "dft", "energy_above_hull_meV_per_atom": 89, "magnetic_order": "none"}, "notes_on_the_results": {"notes": ["The bands have a gap of 1.51 eV, against a gap of 1.52 eV without spin–orbit coupling.", "Within 0.3 eV of their top, the valence bands have maxima at Γ (one valley).", "At 900 K and light doping, the undoped crystal's own electrons and holes shrink the second set's values, which then hang on the gap.", "The undoped values hang on the gap, and the coefficient above all on the assumption that electrons and holes have the same relaxation time. At 900 K they hold only for a perfect crystal, since a real one's defects can outnumber so few carriers. At 900 K the coefficient can be tens of μV/K off, since the sums count no state over 18 kT from the Fermi level. At 300 and 600 K the gap is too wide for the sums to give them.", "The highest power factor is sought among the dopings of 10¹⁷ to 10²¹ per cm³ that give the coefficient the carriers' own sign, and leave the Fermi level within 0.5 eV of the gap. At 900 K it is still rising at one of those limits."]}, "run_times": {"this_property": ["r²SCAN+SOC single point with band energies, 3 runs (12 atoms, 48 k-points): from 5 s (bands at 9 k-points) to 58 s (bands at 70 k-points) on 16 vCPUs, summing to 74 s.", "BoltzTraP2, band interpolation and Boltzmann transport (12 atoms, 7 bands, 106 irreducible k-points): 6 s on 4 vCPUs (Intel Xeon).", "BoltzTraP2, band interpolation and search for valleys (12 atoms, 7 bands, 106 irreducible k-points): 2 s on 4 vCPUs (Intel Xeon).", "Together these used 20 vCPU-minutes."]}}